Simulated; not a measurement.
{"material": "amorphous Ta₈₂La₁₈ oxide", "family": "optical oxide films and glasses", "design": {"base": "Ta", "second": "La", "second_percent": 18, "third": null, "third_percent": 0, "fourth": null, "fourth_percent": 0}, "nominal_atomic_percent": {"La": 5.42, "O": 69.88, "Ta": 24.7}, "method": "One cell of this glass, which learned potentials quenched from the melt and DFT then relaxed. One cell's values scatter about the glass's. Springs kept the hot anions from pairing. So fast a quench leaves more disorder than a real glass has, and the composition may really crystallise or unmix. VASP then calculated the cells in r²SCAN+rVV10 at one k-point, without spin. A cell counts as relaxed if no force is over 0.15 eV/Å. A learned potential proposes how the ions follow a strain or a field, and directions in which it slides are pinned. That can leave one cell's modulus a fifth too high. The moduli are Voigt's averages, an upper bound. Neighbours are counted within 1.32 times the cation's usual distance to its three nearest anions, and their means are over the cations. The mean bond length averages each kind of bond's median. The formation energy is from the elements' crystals and molecules, whose runs had their own cutoff and k-meshes, with no correction. The electrons' responses are plain r²SCAN's. The spectrum is of independent electrons on a finer mesh, with the empty bands raised by HSE06's shift. Tauc's line is fitted where α is 30,000 to 200,000 per cm, and no gap is given where it ends well below the cells' lowest transitions. The index is at 633 nm, from ε∞ in a finite field, with that spectrum's dispersion.", "check_against_measurements": {"summary": "Against measurements on dense films and bulk glasses of oxides and oxynitrides, this method's mean error, and its root-mean-square error in a change, were: density 1% low and 5% (45 cases); Young's modulus 18% low and 21% (29 cases); index 1% high and 3% (34 cases); dielectric constant κ 3% low and 37% (76 cases); Tauc gap 13% low and 23% (31 cases, and 1 with no value). Over amorphous materials of all sorts, they were 1% high and 2% for 50 bond lengths, and 1% high and 13% for 53 coordination numbers. No formation energy or thermal conductivity was compared.", "properties": {"density": {"bar": "met", "least_change_taken_as_resolved": "12%"}, "Young's modulus": {"bar": "missed, with an error in a change of 21% (23% among films), against a bar of 11% and 64% for predicting no change", "least_change_taken_as_resolved": "26%"}, "refractive index": {"bar": "missed, with an error in a change of 4.1% among films, against a bar of 3.5% and 19% for predicting no change", "least_change_taken_as_resolved": "7%"}, "dielectric constant κ": {"bar": "missed, with an error in a change of 37% (45% among films), against a bar of 15% and 90% for predicting no change", "least_change_taken_as_resolved": "57%"}, "Tauc gap": {"bar": "missed, with an error in a change of 23%, against a bar of 9% and 39% for predicting no change", "least_change_taken_as_resolved": "26%"}, "mean bond length": {"bar": "missed, with an error in a change of 2.7% among films, against a bar of 2% and 22% for predicting no change", "least_change_taken_as_resolved": "4%"}, "mean coordination number": {"bar": "missed, with an error in a change of 13% (15% among films), against a bar of 10% and 69% for predicting no change", "least_change_taken_as_resolved": "17%"}}}, "atoms_in_the_cell": {"La": 5, "O": 70, "Ta": 25}, "density_g_per_cm3": 7.299, "youngs_modulus_gpa": 82.177, "mean_coordination": 6.067, "mean_bond_length_angstrom": 2.079, "formation_energy_ev_per_atom": -3.159, "bulk_modulus_gpa": 61.437, "shear_modulus_gpa": 32.174, "failures": [], "structure_from_the_learned_potential": {"cubic_cell_side_angstrom": 11.366, "positions_angstrom": {"La": [[9.822, 9.016, 2.76], [0.935, 0.752, 2.054], [9.713, 1.764, 9.911], [0.874, 4.74, 2.175], [6.712, 9.097, 5.264]], "O": [[7.971, 7.213, 6.211], [9.595, 6.172, 9.668], [5.574, 7.526, 8.101], [5.199, 4.267, 7.658], [4.519, 7.391, 5.328], [1.524, 6.532, 11.191], [0.364, 5.738, 4.604], [3.154, 11.127, 2.45], [1.428, 4.711, 7.252], [5.076, 9.465, 0.806], [3.569, 6.12, 8.017], [2.96, 1.866, 0.378], [7.477, 4.038, 1.739], [2.239, 2.769, 2.714], [7.248, 3.306, 6.181], [8.984, 4.209, 4.185], [5.704, 0.221, 5.594], [8.558, 1.878, 3.873], [7.301, 8.914, 10.92], [7.441, 8.886, 2.44], [5.899, 10.75, 9.425], [10.897, 11.202, 3.756], [3.011, 3.873, 9.403], [8.882, 9.792, 4.908], [2.665, 8.775, 3.68], [10.844, 3.223, 5.861], [1.058, 4.0, 11.038], [3.528, 0.111, 7.99], [0.363, 1.386, 11.146], [2.617, 6.171, 3.395], [1.362, 1.712, 8.642], [9.064, 6.964, 3.652], [8.867, 2.812, 7.901], [0.515, 7.489, 2.394], [1.902, 7.574, 6.21], [0.358, 8.485, 9.738], [6.178, 4.206, 9.957], [7.36, 6.504, 0.581], [11.3, 9.899, 1.017], [3.231, 4.589, 0.97], [5.081, 9.904, 3.609], [6.446, 6.015, 4.201], [8.553, 1.959, 0.863], [4.9, 7.424, 2.33], [8.724, 4.119, 10.714], [5.392, 2.563, 0.697], [2.904, 0.251, 5.269], [3.751, 4.952, 5.4], [9.326, 5.186, 6.476], [4.837, 1.745, 3.26], [2.367, 8.838, 0.858], [7.361, 5.465, 8.264], [11.05, 9.592, 7.155], [7.383, 2.034, 9.838], [4.671, 9.568, 6.755], [5.885, 1.723, 7.807], [11.35, 8.834, 4.685], [10.945, 6.727, 7.428], [2.956, 2.577, 6.506], [10.156, 7.436, 0.527], [8.564, 8.331, 8.504], [8.972, 10.981, 9.638], [9.94, 4.915, 1.6], [0.56, 0.4, 6.326], [7.139, 10.245, 7.368], [10.89, 2.681, 2.39], [9.325, 0.833, 6.103], [4.73, 4.406, 2.937], [4.484, 6.245, 10.465], [2.532, 8.784, 8.226]], "Ta": [[9.042, 3.038, 2.443], [9.071, 5.818, 0.169], [8.193, 5.904, 4.782], [1.79, 2.39, 10.422], [4.472, 6.084, 3.769], [3.33, 4.341, 7.022], [8.909, 6.593, 7.964], [3.995, 2.916, 2.011], [10.427, 10.736, 5.494], [1.301, 7.63, 4.157], [7.055, 3.147, 0.087], [7.003, 3.19, 8.233], [5.43, 5.808, 8.859], [3.675, 9.351, 2.096], [2.816, 5.288, 10.721], [8.93, 2.648, 5.665], [5.44, 11.252, 7.667], [4.424, 0.199, 4.23], [11.275, 5.005, 6.222], [7.636, 9.84, 9.266], [6.46, 8.185, 1.113], [3.826, 7.927, 7.031], [2.161, 0.967, 7.03], [0.716, 8.302, 7.87], [0.541, 8.284, 0.299]]}}, "structure_relaxed_by_dft": {"cubic_cell_side_angstrom": 11.297, "positions_angstrom": {"La": [[9.653, 8.992, 2.718], [0.951, 0.667, 2.013], [9.829, 1.78, 9.645], [0.955, 4.692, 2.188], [6.613, 9.026, 5.259]], "O": [[7.982, 7.21, 6.197], [9.514, 6.042, 9.641], [5.528, 7.522, 8.105], [5.168, 4.3, 7.627], [4.457, 7.385, 5.337], [1.518, 6.467, 11.214], [0.378, 5.701, 4.57], [3.183, 11.09, 2.448], [1.386, 4.689, 7.304], [4.975, 9.345, 0.709], [3.512, 6.106, 8.079], [3.045, 1.832, 0.37], [7.629, 4.241, 1.445], [2.281, 2.712, 2.718], [7.166, 3.342, 6.089], [8.914, 4.199, 4.111], [5.678, 0.199, 5.584], [8.508, 1.888, 3.801], [7.361, 9.065, 11.003], [7.309, 8.675, 2.49], [5.885, 10.77, 9.422], [10.82, 11.104, 3.699], [3.055, 3.806, 9.322], [8.755, 9.766, 4.851], [2.591, 8.764, 3.67], [10.803, 3.192, 5.754], [1.112, 3.937, 10.944], [3.479, 0.172, 8.026], [0.422, 1.352, 11.075], [2.578, 6.164, 3.377], [1.254, 1.721, 8.566], [9.071, 6.908, 3.638], [8.85, 2.845, 7.751], [0.453, 7.48, 2.385], [1.854, 7.548, 6.203], [0.304, 8.348, 9.687], [6.223, 4.152, 9.892], [7.231, 6.498, 0.318], [11.101, 9.825, 0.959], [3.264, 4.53, 0.953], [5.055, 9.835, 3.572], [6.405, 6.087, 4.187], [8.438, 1.866, 0.948], [4.783, 7.396, 2.327], [8.888, 3.903, 10.585], [5.48, 2.483, 0.755], [2.889, 0.21, 5.27], [3.694, 4.962, 5.413], [9.27, 5.135, 6.424], [4.878, 1.77, 3.295], [2.248, 8.844, 0.891], [7.316, 5.417, 8.175], [10.878, 9.564, 7.157], [7.43, 1.98, 9.672], [4.607, 9.539, 6.777], [5.799, 1.767, 7.736], [11.209, 8.783, 4.701], [10.854, 6.686, 7.387], [2.916, 2.574, 6.461], [10.001, 7.293, 0.539], [8.426, 8.238, 8.593], [9.036, 10.956, 9.53], [9.998, 4.847, 1.617], [0.518, 0.408, 6.261], [7.101, 10.201, 7.37], [10.872, 2.603, 2.372], [9.236, 0.841, 6.053], [4.735, 4.4, 2.94], [4.492, 6.194, 10.48], [2.47, 8.806, 8.201]], "Ta": [[9.063, 3.048, 2.384], [8.95, 5.622, 0.2], [8.158, 5.889, 4.77], [1.863, 2.331, 10.332], [4.433, 6.064, 3.79], [3.282, 4.317, 7.045], [8.871, 6.557, 7.955], [4.023, 2.886, 2.0], [10.331, 10.651, 5.449], [1.243, 7.598, 4.147], [7.098, 3.002, 0.008], [6.974, 3.197, 8.117], [5.431, 5.798, 8.859], [3.64, 9.269, 2.068], [2.802, 5.252, 10.645], [8.869, 2.653, 5.591], [5.393, 11.209, 7.649], [4.405, 0.2, 4.199], [11.213, 4.963, 6.187], [7.628, 9.859, 9.273], [6.39, 8.1, 1.049], [3.766, 7.901, 7.059], [2.128, 0.95, 6.969], [0.666, 8.275, 7.824], [0.433, 8.179, 0.331]]}}, "run_times": ["melt and quench on the learned potential PET-MAD-S 1.6 (with VASP's single points, to correct its pressure), 6 runs (99 to 100 atoms): 5,688 to 19,646 s each on 4 vCPUs (AMD EPYC, Intel Xeon).", "r²SCAN+rVV10 relaxation in VASP, 6 runs (99 to 100 atoms): 808 to 6,715 s each on 16 vCPUs (AMD EPYC, Intel Xeon).", "r²SCAN response to a field in VASP, 4 runs (99 to 100 atoms): 1,628 to 3,655 s each on 16 vCPUs (AMD EPYC, Intel Xeon).", "r²SCAN+rVV10 force constants in VASP, 4 runs (99 to 100 atoms): 918 to 1,286 s each on 16 vCPUs (AMD EPYC).", "r²SCAN+rVV10 elastic constants in VASP, 6 runs (99 to 100 atoms): 1,103 to 1,906 s each on 16 vCPUs (AMD EPYC, Intel Xeon).", "HSE06 levels in VASP, 4 runs (99 to 100 atoms): 325 to 589 s each on 16 vCPUs (AMD EPYC, Intel Xeon).", "r²SCAN optical spectrum in VASP, 4 runs (99 to 100 atoms): 743 to 1,320 s each on 16 vCPUs (AMD EPYC, Intel Xeon)."]}